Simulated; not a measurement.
{"film": "amorphous In–Ga–Zn oxide (In:Ga:Zn = 2:3:1)", "defect": "one N in place of an O", "series": "N atoms in place of O in amorphous In–Ga–Zn oxide (In:Ga:Zn = 2:3:1), from site to site", "method": "Plane-wave PAW DFT in our DFT code, at the one k-point (¼, ¼, ¼) and at the film's own fixed lattice. r²SCAN found the structures, with the middle of a smooth cutoff at 330 eV in the searches and then at 540 eV. HSE06, DD-PBE0 and HISS are single points at those structures, at 510 eV. DD-PBE0 has 1/ε∞ = 0.282 of exact exchange, by the film's calculated ε∞, and HISS is a double range-separated hybrid. An even number of electrons was relaxed without spin, and then tested for a lower magnetic state in r²SCAN, but not in the hybrids. \"HSE06, relaxed\" is no single point, but has each structure converged again in HSE06. At each charge DFT relaxed starting structures about the site. Where a first round of those gave a form of the wanted sort, with an even number of electrons, a learned potential proposed more. The lowest form of that sort was taken, which needn't be the lowest in the cell. Where hops were searched, it then settled, step by step, into any lower minimum that it reaches with its charge kept, either over less than 0.2 eV or, if that minimum is no hop away, by a way no higher than its lowest hop. The film wasn't annealed about it. At −1 it's the ion N³⁻ at the chosen O's site, or within 2.5 Å of it. At 0 that N has one hole, and at +1 it's bonded to a neighbouring O, wherever the two then lie. A lone N with two holes, or one that is bonded to several O, wasn't searched. A single hole counts as trapped if two atoms have at least 0.45 of its spin in r²SCAN, by Hirshfeld's moments. r²SCAN tends to spread a hole, and to distort the film too little about it. It may find none where a hybrid would, and the hybrids' single points may bind one too weakly. That, or a missed form, would make the correlation energy U too low. A formation energy has the Fermi level at the same method's conduction edge, counts N from ½N₂ and O from ½O₂ at rest, and has Kumagai and Oba's correction for a charge's images. A level (q/q′) is the Fermi level at which those charges' lowest forms tie. Unless they say otherwise, levels are counted from the same method's conduction edge in the perfect cell, with its atoms at rest, so a positive one is in the band. The valence edge is that cell's highest filled level, and a level under it means that the holes would rather be in the band. Two charges' forms may lie at different places, and what is calculated from both then includes the energy of that move. The edges are from a 2×2×2 mesh through Γ. Electrons that spread over more than a quarter of the atoms are the band's, and give no value. Atoms' charges and spins, lengths and harmonic wavenumbers are r²SCAN's, the last with all but the defect's own atoms held. A free energy adds the ideal gases, those atoms' modes and an O₂'s spin states, less the chosen O's three modes for each O of the film that those atoms include or replace, and no other change in the film's vibrations or edges. To see whether the glass itself had relaxed, each of r²SCAN's forms was undone and relaxed, which can miss a gain. A form one hop away wasn't, and may include one. It's the end of a hop that was recorded, and others may end lower. In, Ga and Zn count as bonded to O, F or N within 2.65, 2.35 and 2.5 Å, and to Cl within 0.35 more. Two anions are bonded within 2.1 Å, or 2.3 with Cl. A metal's count of O leaves out an added O₂. Its bond to O is broken or made if it passes that length by 0.15 Å on both sides. Coordinates are in Å from the middle of the defect's anions, or from the O that has most of a lone hole, as are a form's distances to the chosen site and to other forms. The film's change leaves out any atom that is added or taken out, with its bonds.", "film's_making": "The film is modelled by 8 cubic, periodic and stoichiometric cells of 174 atoms, with no surface and no hydrogen of their own. A learned potential cooled each from a melt, at 10 K/ps from 1,900 to 700 K, at no pressure. r²SCAN relaxed the cells to zero pressure, though a cube keeps a shear stress of about 1 GPa, and aged them: it put a vacancy (neutral, and +2) or a proton at each O, or a hydride beside each metal atom, relaxed, undid that and relaxed again, and kept any form that was over 0.04 eV lower with no O–O or metal–metal bond. A wider search can still find lower ones. A sputtered or ALD film isn't made so, and its structure may differ.", "known_errors": "At 30 sites of ten such defects in three compositions, r²SCAN's search was repeated with up to twice the starts and other random shakes. Of their 55 forms, 51 kept their energy within 0.05 eV. The other four differed by 0.3 to 0.5 eV (20 to 35% of r²SCAN's mean gap), two each way, so a search can miss a lower form. In cells four times as large, relaxed again in r²SCAN at the lower cutoff and with no new search, 55 formation energies moved by 0.13 eV, and 39 levels by 0.12 (root mean squares; both about 9% of that gap). Those of charged added O, of two holes and of two trapped electrons moved by up to 0.5. At the same structures, 16 r²SCAN levels differed in VASP by 0.04 eV, and 47 formation energies by 0.08 (root mean squares; 3 and 6% of that gap). From each method's conduction edge, 27 two-electron levels of added O, and of N, F or Cl in an O's place, lay on average 0.60 eV higher in r²SCAN than in the RPA with G₀W₀'s edge, and 0.42 higher in HSE06 (20 and 14% of G₀W₀'s gap). DD-PBE0's and HISS's differed from the RPA's by 2 and 4% of it (root mean squares).", "lab_check": "No energy or level of this defect in an amorphous film was compared with a measurement, so those and their trends with composition are unchecked. In crystals, the enthalpies of making Zn₃N₂, GaN and InN from their metals' oxides and N₂, with O₂ given off, were compared with measured ones, at 298 K and with r²SCAN's harmonic modes. HSE06's were 8% too low (0.39 eV for each N; a root mean square), which misses our bar of 0.2 eV, DD-PBE0's 8%, r²SCAN's 6% and HISS's 3%. HSE06's changes between metals were off by 22% of the measured changes, within our bar of 50%. In crystalline ZnO, the (0/−1) level's depth under the conduction edge was compared with a measured optical threshold. HSE06's was 45% too shallow (0.95 eV), which misses our bar of 0.3 eV, r²SCAN's 72%, DD-PBE0's 30% and HISS's 27%, though a threshold can overstate a level's depth. There HSE06 puts most of the neutral form's hole on N, as is observed. The level's change between oxides is unchecked. HSE06's gap of amorphous InGaZnO₄ is 21% under measured ones, and DD-PBE0's and HISS's are 8 to 9% over.", "cell": {"atoms": "In24 Ga36 Zn12 O102", "side_Å": 13.03, "film's_density_g/cm³": 5.81}, "site": "cell 1, site 162 (InGa2), an O that was chosen at random, apart from its cell's others", "that_O_in_the_perfect_film": {"its_metals_(and_how_many_O_each_has)": "Ga at 1.83 Å (4 O), Ga at 1.87 Å (4 O), In at 2.16 Å (6 O)", "Bader_charge_e": -1.34, "electron's_potential_energy_over_the_mean_at_O_eV": -0.16, "atoms_within_3.5_Å_of_it_xyz": "O 0.00 0.00 0.00; Ga 0.51 0.97 1.46; Ga -1.63 -0.42 -0.83; In 0.94 -1.90 -0.40; Ga 0.33 0.97 -2.42; O -1.10 -2.18 -1.00; O 1.23 -0.85 -2.36; O -0.13 2.48 -1.33; O 1.56 -0.32 2.38; O -1.50 0.43 -2.46; O -2.90 -0.01 0.39; O 1.75 2.20 0.85; O 2.79 -0.96 -0.08; O -0.96 1.78 2.25; O 2.23 1.56 -2.11; Ga -2.72 1.24 1.76"}, "cell's_gap_eV": {"r²SCAN": 1.36, "HSE06": 2.52, "DD-PBE0": 3.54, "HISS": 3.45, "HSE06, relaxed": 2.57}, "calculated_static_permittivity_in_the_correction": 12.9, "charges": [{"charge": "+1", "starting_structures": "33", "it_is": "N bonded to an O", "bonds": ["O–N at 1.556 Å"], "its_anions": [{"atom": "O", "its_metals_(and_how_many_O_each_has)": "Ga at 2.11 Å (5 O), Ga at 2.17 Å (6 O), In at 2.32 Å (5 O)", "Bader_charge_e": -0.9}, {"atom": "N", "its_metals_(and_how_many_O_each_has)": "Ga at 1.92 Å (3 O), Ga at 1.93 Å (3 O), Ga at 2.14 Å (5 O)", "Bader_charge_e": -1.01}], "from_the_chosen_site_Å": 1.73, "film's_change": {"furthest_move": "O by 0.56 Å", "move_over_0.5_Å": "1 O", "bonds_broken": "1 In–O", "bonds_made": "1 Ga–O"}, "atoms_within_3.5_Å_xyz": "O -0.05 0.71 -0.33; N 0.05 -0.71 0.33; Ga 0.54 -0.73 -1.76; Ga 0.72 -0.37 2.09; Ga -1.50 -1.76 -0.15; Ga 1.97 1.50 -0.31; O -1.34 -1.16 -1.89; O 2.01 0.84 1.54; O 2.39 -0.08 -1.40; In -2.04 1.86 -0.58; O -0.76 0.29 3.05; O -2.75 -1.51 1.14; O 1.43 -2.50 -1.68; O 0.69 0.22 -3.39", "its_own_atoms'_wavenumbers_cm⁻¹": [762, 748, 422, 370, 319, 279], "formation_energy_eV": {"r²SCAN": 5.8, "HSE06": 5.95, "DD-PBE0": 6.43, "HISS": 6.64, "HSE06, relaxed": 5.95}, "of_which_the_images'_correction_in_r²SCAN_eV": 0.11, "to_add_for_a_free_energy_eV": {"against": "1 bar of N₂ and 0.2 bar of O₂", "100 °C": -0.08}}, {"charge": "0", "starting_structures": "8, of which 1 shared their charge with a band, or had no bond to hold it", "its_anions": [{"atom": "N", "its_metals_(and_how_many_O_each_has)": "Ga at 1.87 Å (3 O), Ga at 1.90 Å (3 O), In at 2.18 Å (5 O)", "Bader_charge_e": -1.2, "spin": 0.75}], "atoms_with_at_least_0.1_of_the_hole's_spin": [{"atom": "N", "its_metals_(and_how_many_O_each_has)": "Ga at 1.87 Å (3 O), Ga at 1.90 Å (3 O), In at 2.18 Å (5 O)", "Bader_charge_e": -1.2, "spin": 0.75, "is_the_defect's_own_atom": true}], "from_the_chosen_site_Å": 0.15, "film's_change": {"furthest_move": "Ga by 0.12 Å"}, "atoms_within_3.5_Å_xyz": "N 0.00 0.00 0.00; Ga 0.60 1.03 1.44; Ga -1.58 -0.37 -0.99; In 1.01 -1.87 -0.51; O -1.05 -2.15 -1.18; O -0.04 2.41 -1.41; Ga 0.40 1.00 -2.61; O 1.68 -0.31 2.30; O -2.87 0.01 0.24; O 1.29 -0.80 -2.49; O 1.84 2.21 0.74; O -0.90 1.81 2.23; O -1.44 0.48 -2.62; O 2.88 -0.95 -0.21; Ga -2.61 1.23 1.63; O -1.32 -1.26 2.78", "formation_energy_eV": {"r²SCAN": 4.81, "HSE06": 4.9, "DD-PBE0": 4.92, "HISS": 5.02, "HSE06, relaxed": 4.9}}, {"charge": "−1", "starting_structures": "25", "it_is": "a nitride ion", "its_anions": [{"atom": "N", "its_metals_(and_how_many_O_each_has)": "Ga at 1.84 Å (3 O), Ga at 1.88 Å (3 O), Ga at 2.08 Å (5 O), In at 2.14 Å (5 O)", "Bader_charge_e": -1.64}], "from_the_chosen_site_Å": 0.28, "film's_change": {"furthest_move": "Ga by 0.26 Å"}, "atoms_within_3.5_Å_xyz": "N 0.00 0.00 0.00; Ga 0.42 0.87 1.56; Ga -1.71 -0.54 -0.56; Ga 0.22 0.79 -1.91; In 0.86 -1.95 -0.14; O 1.27 -1.04 -2.15; O -1.21 -2.33 -0.77; O -0.21 2.52 -1.15; O -1.65 0.31 -2.22; O 1.65 2.20 1.12; O 1.49 -0.36 2.60; O 2.82 -1.15 0.18; O -3.00 -0.14 0.67; O 2.16 1.44 -1.78; O -1.00 1.68 2.51; Ga 3.07 -0.20 -1.41; Ga 1.59 2.93 -0.63", "its_own_atoms'_wavenumbers_cm⁻¹": [825, 574, 484], "highest_filled_Kohn–Sham_level,_where_it's_over_the_valence_edge_and_lies_at_the_defect,_from_the_conduction_edge_eV": {"DD-PBE0": -3.21, "HISS": -3.08, "HSE06, relaxed": -2.25}, "formation_energy_eV": {"r²SCAN": 3.91, "HSE06": 3.67, "DD-PBE0": 3.27, "HISS": 3.5, "HSE06, relaxed": 3.63}, "of_which_the_images'_correction_in_r²SCAN_eV": 0.11, "to_add_for_a_free_energy_eV": {"against": "1 bar of N₂ and 0.2 bar of O₂", "100 °C": -0.04}}], "between_the_charges'_forms_in_r²SCAN_Å": {"+1 and 0": 1.8, "+1 and −1": 1.5, "0 and −1": 0.4}, "levels_from_the_conduction_edge_eV": {"(+1/−1)": {"r²SCAN": -0.94, "HSE06": -1.14, "DD-PBE0": -1.58, "HISS": -1.57, "HSE06, relaxed": -1.16}, "(+1/0)": {"r²SCAN": -0.99, "HSE06": -1.05, "DD-PBE0": -1.51, "HISS": -1.62, "HSE06, relaxed": -1.06}, "(0/−1)": {"r²SCAN": -0.9, "HSE06": -1.23, "DD-PBE0": -1.64, "HISS": -1.52, "HSE06, relaxed": -1.27}}, "those_levels_over_the_valence_edge_eV": {"(+1/−1)": {"r²SCAN": 0.41, "HSE06": 1.38, "DD-PBE0": 1.97, "HISS": 1.87, "HSE06, relaxed": 1.41}, "(+1/0)": {"r²SCAN": 0.37, "HSE06": 1.48, "DD-PBE0": 2.03, "HISS": 1.82, "HSE06, relaxed": 1.52}, "(0/−1)": {"r²SCAN": 0.46, "HSE06": 1.29, "DD-PBE0": 1.9, "HISS": 1.92, "HSE06, relaxed": 1.3}}, "correlation_energy_U,_the_second_electron's_level_less_the_first's_eV": {"r²SCAN": 0.09, "HSE06": -0.19, "DD-PBE0": -0.13, "HISS": 0.1, "HSE06, relaxed": -0.21}, "stablest_of_these_charges_at_the_conduction_edge,_before_any_hop": {"r²SCAN": "−1", "HSE06": "−1", "DD-PBE0": "−1", "HISS": "−1", "HSE06, relaxed": "−1"}, "those_methods_agree_on_it": true, "formation_energy_of_this_site's_bare_vacancy,_before_any_settling_elsewhere,_by_charge_eV": {"+2": {"r²SCAN": 3.8, "HSE06": 3.9, "DD-PBE0": 4.81, "HISS": 4.98, "HSE06, relaxed": 3.92}, "0": {"r²SCAN": 4.07, "HSE06": 3.9, "DD-PBE0": 3.98, "HISS": 4.37, "HSE06, relaxed": 3.9}}, "energy_of_filling_it_from_½N₂,_with_electrons_at_the_conduction_edge_eV": {"from charge 0 to −1": {"r²SCAN": -0.16, "HSE06": -0.23, "DD-PBE0": -0.7, "HISS": -0.87, "HSE06, relaxed": -0.27}, "from charge +2 to −1": {"r²SCAN": 0.11, "HSE06": -0.23, "DD-PBE0": -1.53, "HISS": -1.47, "HSE06, relaxed": -0.29}}, "note_on_the_runs": "A run of rough relaxations has up to four, with the time of all and the steps of the longest.", "run_times": ["rough r²SCAN relaxations of a search, in our DFT code, 27 runs (174 atoms): 175 to 1,529 s each on 4 vCPUs (AMD EPYC, Intel Xeon).", "relaxations with a learned potential, and not DFT, 2 runs (174 atoms): 7 s each on one shared H100.", "r²SCAN relaxation and single point, in our DFT code, 3 runs (174 atoms): 234 to 344 s each on 8 vCPUs (AMD EPYC).", "single points in HSE06, DD-PBE0, HISS, with the search for lower states, in our DFT code, 3 runs (174 atoms): 45 to 106 s each on one H100.", "HSE06 relaxation and single point, in our DFT code, 3 runs (174 atoms): 25 to 53 s each on one H100.", "r²SCAN force constants by finite differences, in our DFT code, 3 runs (174 atoms): 302 to 474 s each on 8 vCPUs (AMD EPYC, Intel Xeon).", "the molecule N₂ in each method, with its modes, in our DFT code (2 atoms): 356 s on 8 vCPUs (Intel Xeon).", "the molecule O₂ in each method, in our DFT code (2 atoms): 42 s on one H200.", "rough r²SCAN relaxations of a search, in our DFT code (174 atoms): 13 s on one H200.", "r²SCAN relaxation and single point, in our DFT code (174 atoms): 17 s on one H200.", "single points in HSE06, DD-PBE0, HISS, with the search for lower states, in our DFT code (174 atoms): 57 s on one H200.", "HSE06 relaxation and single point, in our DFT code (174 atoms): 25 s on one H200.", "single points in r²SCAN, HSE06, DD-PBE0, HISS, with the search for lower states, in our DFT code (174 atoms): 138 s on one H200.", "single points in HSE06, with the search for lower states, in our DFT code (174 atoms): 40 s on one H200."]}